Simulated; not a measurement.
{"formula": "Ta2NbW", "space_group": "P4/mmm", "property": "electric field gradients and quadrupole couplings", "method": {"name": "r²SCAN", "program": "dft", "known_error": "In our tests on 74 crystals, 83 quadrupole couplings of various elements lay typically 10% from the measured ones, and within 25% four times in five, though small ones can be far off."}, "notes": ["The gradients are for atoms at rest. Vzz is the tensor's principal value of largest size. A coupling is the size of eQVzz/h, for the isotope's tabulated quadrupole moment Q (Stone, IAEA, INDC(NDS)-0833, 2021).", "Spin–orbit coupling is left out, which can move the gradients at and beside Ta and W. In our tests it moved some heavy elements' by next to nothing, and Bi's in Bi₂Se₃ by over half.", "We haven't compared a gradient at W with measurement, so the known error doesn't cover it."], "caution": "Some of these results are doubtful; see the notes after them.", "structure": {"cell": {"a": 4.616, "c": 3.259}, "sites": [["Ta", "2e", 0, 0.5, 0.5], ["Nb", "1a", 0, 0, 0], ["W", "1c", 0.5, 0.5, 0]], "relaxed_in": "r²SCAN", "starting_structure": "a calculated one from the Alexandria database"}, "values": {"sites": {"Ta": {"Vzz_1e21_V_per_m2": 11.4, "asymmetry": 0.88, "isotope": "181Ta", "quadrupole_coupling_size_MHz": 874, "highest_NQR_line_MHz": 172}, "Nb": {"Vzz_1e21_V_per_m2": 0.28, "asymmetry": 0.0, "Vzz_axis": "along c", "isotope": "93Nb", "quadrupole_coupling_size_MHz": 2.15, "highest_NQR_line_MHz": 0.358}, "W": {"Vzz_1e21_V_per_m2": 1.32, "asymmetry": 0.0}}}, "ground_state": {"method": "r²SCAN", "program": "dft", "energy_above_hull_meV_per_atom": 20, "magnetic_order": "none"}, "notes_on_the_results": {"notes": ["By Löwdin's projections, Nb's d orbitals hold 4.44 electrons, and dxy + dx²−y² − (dxz + dyz)/2 − dz² is −0.01, with z along the axis of Vzz. These counts move charge from anions to cations, so they compare only between sites with like neighbours, and to about 0.03 electron. A positive imbalance makes Vzz more positive, but uneven p orbitals, which aren't counted, often outweigh it.", "At Ta and W, a coarser mesh of k-points may change the gradient by up to a quarter, or by 0.04 × 10²¹ V/m² where it is small.", "Where the asymmetry is near 1, Vzz's sign and axis say little.", "The remaining notes are on the crystal's structure and ground state.", "Another structure of this formula, one from Alexandria in space group Fm-3m, lies 10 meV per atom below the crystal."]}, "run_times": {"this_property": ["r²SCAN single point with electric field gradients (4 atoms, 13,872 k-points): 9 s on 16 vCPUs (AMD EPYC).", "r²SCAN single point with electric field gradients (4 atoms, 5,508 k-points): 10 s on 4 vCPUs (AMD EPYC).", "r²SCAN single point (4 atoms, 2,800 k-points): 8 s on 4 vCPUs (AMD EPYC).", "Together these used 3.6 vCPU-minutes."]}}